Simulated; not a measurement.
{"formula": "Zr3ZnC", "space_group": "Cmcm", "property": "electric field gradients and quadrupole couplings", "method": {"name": "r²SCAN", "program": "dft", "known_error": "In our tests on 74 crystals, 83 quadrupole couplings of various elements lay typically 10% from the measured ones, and within 25% four times in five, though small ones can be far off."}, "notes": ["The gradients are for atoms at rest. Vzz is the tensor's principal value of largest size. A coupling is the size of eQVzz/h, for the isotope's tabulated quadrupole moment Q (Stone, IAEA, INDC(NDS)-0833, 2021). A site's number counts its element's sites in the structure's order."], "caution": "Some of these results are doubtful; see the notes after them.", "values": {"sites": {"Zr1": {"Vzz_1e21_V_per_m2": -13.0, "asymmetry": 0.73, "isotope": "91Zr", "quadrupole_coupling_size_MHz": 55.5, "highest_NQR_line_MHz": 15.4}, "Zr2": {"Vzz_1e21_V_per_m2": 7.56, "asymmetry": 0.06, "isotope": "91Zr", "quadrupole_coupling_size_MHz": 32.2, "highest_NQR_line_MHz": 9.65}, "Zn": {"Vzz_1e21_V_per_m2": 5.27, "asymmetry": 0.75, "Vzz_axis": "along a", "isotope": "67Zn", "quadrupole_coupling_size_MHz": 15.5, "highest_NQR_line_MHz": 4.28}, "C": {"Vzz_1e21_V_per_m2": 0.24, "asymmetry": 0.6}}}, "structure": {"cell": {"a": 3.385, "b": 11.599, "c": 9.041}, "sites": [["Zr", "4c", 0, 0.0505, 0.25], ["Zr", "8f", 0, 0.3725, 0.0496], ["Zn", "4c", 0, 0.7465, 0.25], ["C", "4a", 0, 0, 0]], "relaxed_in": "r²SCAN", "starting_structure": "a calculated one, made by putting other elements into a structure from the Materials Project or the Crystallography Open Database and relaxing it with the learned potential PET-OMat"}, "ground_state": {"method": "r²SCAN", "program": "dft", "energy_above_hull_meV_per_atom": 0, "magnetic_order": "none"}, "notes_on_the_results": {"notes": ["At Zr1, Zr2 and C, a coarser mesh of k-points may change the gradient by up to a quarter, or by 0.04 × 10²¹ V/m² where it is small."]}, "run_times": {"this_property": ["r²SCAN single point with electric field gradients, 2 runs (10 atoms): 17 s (1,176 k-points) and 22 s (2,304 k-points) on 16 vCPUs (AMD EPYC)."]}}